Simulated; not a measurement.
{"formula": "Ni5InAs", "space_group": "P4/mmm", "property": "optical response and colour of a metal", "method": {"name": "r²SCAN", "program": "dft", "known_error": "In our tests on 21 metals, its reflectance near 633 nm missed the measured one by 4 percentage points in the median, but by 19 to 28 in copper, TiN and AuAl₂, and in an earlier test by 38 in VN."}, "notes": ["The spectrum is that of independent particles, without local fields or spin–orbit coupling. The free electrons' damping isn't calculated, but taken as 0.1 eV. The transitions between bands are smeared by 0.1 eV, and their lifetimes, which would smooth peaks and dips, are left out.", "A reflectance is a flat surface's at normal incidence, and the colour is that of its mirror reflection in daylight. They and ε are means over polarisations. The film is free-standing and has that mean ε, and the sunlight is AM1.5G. The sphere is far smaller than the wavelength, and a value for a range is a mean over photon energy.", "The lowest plasmon is taken as the first energy at which ε₁ rises through zero with an ε₂ under 2, or under 5 if that zero is sharp. The strongest peak of energy loss can lie far higher. Over 8 eV ε₁ often grazes zero, so the plasmon can be many eV wide, and another zero could have counted. Its energy hasn't been tested against measurement."], "structure": {"cell": {"a": 3.72, "c": 6.47}, "sites": [["Ni", "1a", 0, 0, 0], ["Ni", "4i", 0, 0.5, 0.2867], ["In", "1c", 0.5, 0.5, 0], ["As", "1b", 0, 0, 0.5]], "relaxed_in": "r²SCAN", "starting_structure": "a calculated one, made by putting other elements into a structure from the Materials Project or the Crystallography Open Database and relaxing it with the learned potential PET-OMat"}, "values": {"unscreened_plasma_energy_of_free_electrons_eV": 2.82, "least_unscreened_plasma_energy_over_polarisations_eV": 2.66, "polarisation_of_plasmon_and_onset": "along c", "lowest_plasmon_eV": 14.9, "interband_onset_eV": null, "reflectance_percent": {"450 nm": 51, "550 nm": 59, "633 nm": 64, "650 nm": 64}, "permittivity_at_633_nm": {"ε1": -8.9, "ε2": 19}, "interband_ε2": {"0.5 eV": 39, "0.75 eV": 105, "1 eV": 67, "1.25 eV": 49, "1.5 eV": 29, "2 eV": 18, "3 eV": 9.7, "5 eV": 5.8}, "plasmonic_quality_−ε1/ε2_at_633_nm": 0.46, "colour_CIELAB": {"L*": 82, "a*": 0, "b*": 8, "C*": 8}, "sunlight_absorbed_by_an_opaque_piece_percent": 36, "daylight_through_a_10_nm_film_percent": 27, "width_of_hyperbolic_range_eV": 0.0, "absorption_of_a_small_sphere_in_water_um2_per_um3": {"400 to 700 nm": 20, "700 to 1350 nm": 3.7}, "mean_interband_ε2_from_800_to_2500_nm": 62}, "ground_state": {"method": "r²SCAN", "program": "dft", "energy_above_hull_meV_per_atom": 2, "magnetic_order": "none"}, "notes_on_the_results": {"notes": ["The free electrons' plasma energy is 2.82 eV (2.7 across c and 3.1 along c). The plasmon is given for light polarised along c, where the crystal conducts best. That polarisation's ε₁ first rises through zero at 0.34 eV, but with an ε₂ of 35 that is too damped to count as a plasmon. The lowest zero that is sharp, or has little loss, is the plasmon at 14.90 eV.", "Up to 8 eV, the mean ε₂ of the transitions between bands has local peaks of 113 at 0.8 eV and 7.6 at 6.1 eV. For light polarised along c, the ε₂ of the transitions between bands is already over 1 at 0.3 eV, the lowest energy that is looked at, so no onset is given. A clear window, in which it stays under 1 just above the plasmon, is looked for only where the plasmon lies under 5 eV.", "The absorption of a small sphere of it in water has no strong, clear peak between 0.5 and 5 eV, but rises to 60 μm² per μm³ by 5 eV. The sphere's plasmon needs ε₁ near −3.5 and a small ε₂.", "From 4.29 eV to 4.84 eV, ε₁ is negative for one polarisation and positive for another, and that is the widest of several such stretches. But to count as hyperbolic it has to be larger in size than ε₂ in both, and no such range is 0.05 eV wide. Within that stretch it comes nearest at 4.56 eV, where ε is −0.60 + 6.7i across c and 1.3 + 6.3i along c."]}, "run_times": {"this_property": ["r²SCAN single point with independent-particle optics (7 atoms, 640 k-points, 54 empty bands, k·p interpolation between the k-points): 7.9 min on 4 vCPUs (Intel Xeon 6975P-C)."]}}